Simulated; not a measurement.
{"material": "amorphous In₅₆Sn₂₅Zn₁₄Ga₅ oxide", "family": "amorphous oxide semiconductors", "design": {"base": "In", "second": "Sn", "second_percent": 25, "third": "Zn", "third_percent": 14, "fourth": "Ga", "fourth_percent": 5}, "nominal_atomic_percent": {"Ga": 1.96, "In": 21.92, "O": 60.86, "Sn": 9.78, "Zn": 5.48}, "method": "One cell of this glass, which learned potentials quenched from the melt and DFT then relaxed. One cell's values scatter about the glass's. Springs kept the hot anions from pairing. So fast a quench leaves more disorder than a real glass has, and the composition may really crystallise or unmix. VASP then calculated the cells in r²SCAN+rVV10 at one k-point, without spin. A cell counts as relaxed if no force is over 0.15 eV/Å. A learned potential proposes how the ions follow a strain or a field, and directions in which it slides are pinned. That can leave one cell's modulus a fifth too high. The moduli are Voigt's averages, an upper bound. Neighbours are counted within 1.32 times the cation's usual distance to its three nearest anions, and their means are over the cations. The mean bond length averages each kind of bond's median. The formation energy is from the elements' crystals and molecules, whose runs had their own cutoff and k-meshes, with no correction. The electrons' responses are plain r²SCAN's. The spectrum is of independent electrons on a finer mesh, with the empty bands raised by HSE06's shift. Tauc's line is fitted where α is 30,000 to 200,000 per cm, and no gap is given where it ends well below the cells' lowest transitions. The index is at 633 nm, from ε∞ in a finite field, with that spectrum's dispersion.", "check_against_measurements": {"summary": "Against measurements on dense films and bulk glasses of oxides and oxynitrides, this method's mean error, and its root-mean-square error in a change, were: density 1% low and 5% (45 cases); Young's modulus 18% low and 21% (29 cases); index 1% high and 3% (34 cases); dielectric constant κ 3% low and 37% (76 cases); Tauc gap 13% low and 23% (31 cases, and 1 with no value). Over amorphous materials of all sorts, they were 1% high and 2% for 50 bond lengths, and 1% high and 13% for 53 coordination numbers. No formation energy or thermal conductivity was compared.", "properties": {"density": {"bar": "met", "least_change_taken_as_resolved": "12%"}, "Young's modulus": {"bar": "missed, with an error in a change of 21% (23% among films), against a bar of 11% and 64% for predicting no change", "least_change_taken_as_resolved": "26%"}, "refractive index": {"bar": "missed, with an error in a change of 4.1% among films, against a bar of 3.5% and 19% for predicting no change", "least_change_taken_as_resolved": "7%"}, "dielectric constant κ": {"bar": "missed, with an error in a change of 37% (45% among films), against a bar of 15% and 90% for predicting no change", "least_change_taken_as_resolved": "57%"}, "mean bond length": {"bar": "missed, with an error in a change of 2.7% among films, against a bar of 2% and 22% for predicting no change", "least_change_taken_as_resolved": "4%"}, "mean coordination number": {"bar": "missed, with an error in a change of 13% (15% among films), against a bar of 10% and 69% for predicting no change", "least_change_taken_as_resolved": "17%"}}}, "atoms_in_the_cell": {"Ga": 2, "In": 22, "O": 61, "Sn": 10, "Zn": 5}, "density_g_per_cm3": 6.563, "youngs_modulus_gpa": 92.291, "mean_coordination": 5.615, "mean_bond_length_angstrom": 2.115, "formation_energy_ev_per_atom": -1.761, "bulk_modulus_gpa": 101.687, "shear_modulus_gpa": 34.214, "failures": [], "structure_from_the_learned_potential": {"cubic_cell_side_angstrom": 10.955, "positions_angstrom": {"Ga": [[8.932, 9.161, 4.257], [0.813, 2.225, 8.508]], "In": [[6.782, 9.425, 0.828], [7.925, 6.504, 9.195], [0.024, 5.063, 7.299], [6.188, 9.148, 6.805], [2.414, 4.946, 2.729], [9.654, 2.869, 5.006], [6.839, 4.452, 3.217], [8.355, 6.333, 1.245], [0.699, 10.688, 4.503], [4.566, 10.64, 3.632], [5.762, 2.354, 5.523], [10.728, 8.22, 6.69], [8.073, 6.3, 6.167], [6.241, 0.826, 8.976], [9.259, 1.525, 10.955], [5.654, 4.429, 8.257], [4.167, 9.342, 9.982], [2.67, 7.928, 4.759], [2.122, 10.011, 1.556], [1.003, 10.133, 9.413], [2.502, 2.858, 5.544], [3.135, 4.606, 10.474]], "O": [[9.898, 4.901, 5.491], [7.534, 10.524, 7.837], [6.803, 7.379, 7.66], [4.507, 4.001, 6.582], [9.271, 5.546, 10.524], [4.412, 2.832, 10.586], [8.74, 5.331, 3.012], [4.76, 10.306, 8.073], [9.695, 7.503, 4.912], [5.682, 10.74, 10.627], [5.44, 7.957, 10.827], [0.957, 0.825, 1.288], [0.488, 9.136, 0.31], [6.435, 6.349, 2.099], [7.174, 2.973, 1.74], [3.925, 5.34, 1.304], [1.615, 9.437, 6.03], [9.361, 1.911, 6.855], [10.407, 9.743, 3.155], [5.018, 3.788, 3.985], [3.738, 1.201, 5.632], [2.323, 2.984, 1.947], [7.679, 2.182, 9.825], [9.586, 1.722, 3.254], [10.479, 0.907, 9.242], [2.911, 8.137, 0.945], [3.998, 5.689, 8.958], [1.177, 3.271, 7.028], [2.702, 10.829, 10.45], [1.719, 2.904, 10.066], [1.378, 6.826, 3.396], [9.569, 6.696, 7.668], [3.76, 0.44, 1.849], [5.383, 8.978, 2.475], [6.484, 6.041, 4.861], [7.648, 4.787, 7.6], [6.238, 0.768, 4.141], [10.302, 3.085, 0.786], [10.288, 7.164, 1.838], [1.231, 6.749, 6.498], [2.584, 8.637, 8.662], [1.235, 5.615, 9.0], [2.449, 9.775, 3.599], [2.618, 4.74, 4.786], [7.598, 3.075, 4.714], [8.613, 10.727, 0.798], [10.352, 9.415, 8.318], [4.417, 9.507, 5.523], [6.234, 2.337, 7.602], [1.375, 5.352, 0.677], [4.115, 6.83, 3.615], [0.369, 4.234, 3.264], [10.288, 3.589, 8.805], [8.29, 8.078, 10.942], [0.961, 1.782, 4.439], [7.337, 8.771, 5.132], [3.873, 6.956, 6.342], [8.094, 8.712, 2.578], [9.873, 10.151, 5.717], [1.751, 0.585, 7.867], [6.48, 5.03, 10.079]], "Sn": [[2.949, 1.7, 0.507], [10.475, 6.019, 3.704], [0.393, 2.392, 2.432], [9.411, 0.061, 7.541], [3.186, 10.562, 6.813], [4.627, 7.185, 1.572], [2.651, 6.734, 7.954], [9.705, 9.099, 1.32], [0.007, 4.52, 10.457], [4.527, 5.415, 5.13]], "Zn": [[6.346, 3.372, 0.113], [7.597, 1.655, 3.089], [1.178, 7.234, 1.136], [8.354, 3.084, 8.156], [6.486, 7.749, 3.683]]}}, "structure_relaxed_by_dft": {"cubic_cell_side_angstrom": 10.926, "positions_angstrom": {"Ga": [[8.905, 9.131, 4.27], [0.773, 2.223, 8.485]], "In": [[6.757, 9.432, 0.848], [7.887, 6.501, 9.178], [0.002, 5.067, 7.29], [6.135, 9.114, 6.799], [2.428, 4.94, 2.7], [9.652, 2.869, 4.987], [6.855, 4.396, 3.187], [8.341, 6.348, 1.247], [0.684, 10.678, 4.499], [4.545, 10.602, 3.637], [5.755, 2.314, 5.488], [10.707, 8.212, 6.684], [8.041, 6.329, 6.144], [6.177, 0.847, 8.956], [9.142, 1.59, 0.073], [5.638, 4.408, 8.218], [4.152, 9.303, 9.952], [2.671, 7.902, 4.732], [2.132, 9.986, 1.556], [0.967, 10.139, 9.417], [2.514, 2.869, 5.553], [3.116, 4.586, 10.418]], "O": [[9.863, 4.899, 5.48], [7.476, 10.509, 7.81], [6.739, 7.354, 7.664], [4.465, 3.97, 6.548], [9.253, 5.566, 10.497], [4.429, 2.809, 10.506], [8.736, 5.295, 2.991], [4.727, 10.301, 8.057], [9.702, 7.485, 4.902], [5.649, 10.72, 10.607], [5.457, 7.935, 10.783], [0.972, 0.817, 1.286], [0.482, 9.118, 0.32], [6.426, 6.298, 2.081], [7.222, 2.888, 1.701], [3.933, 5.313, 1.257], [1.591, 9.412, 6.011], [9.378, 1.914, 6.842], [10.386, 9.717, 3.158], [5.016, 3.738, 3.943], [3.725, 1.179, 5.613], [2.345, 2.982, 1.923], [7.631, 2.196, 9.773], [9.6, 1.681, 3.25], [10.404, 0.918, 9.265], [2.923, 8.12, 0.911], [3.991, 5.657, 8.903], [1.168, 3.288, 7.012], [2.701, 10.804, 10.412], [1.719, 2.895, 10.032], [1.386, 6.815, 3.372], [9.533, 6.705, 7.661], [3.773, 0.449, 1.853], [5.37, 8.942, 2.477], [6.474, 5.979, 4.832], [7.615, 4.787, 7.553], [6.256, 0.693, 4.154], [10.292, 3.102, 0.804], [10.254, 7.16, 1.848], [1.227, 6.723, 6.471], [2.573, 8.625, 8.614], [1.237, 5.627, 8.992], [2.443, 9.748, 3.592], [2.619, 4.735, 4.751], [7.593, 3.027, 4.684], [8.558, 10.746, 0.892], [10.314, 9.399, 8.308], [4.391, 9.462, 5.517], [6.208, 2.334, 7.558], [1.374, 5.352, 0.688], [4.111, 6.794, 3.577], [0.386, 4.213, 3.278], [10.244, 3.602, 8.791], [8.282, 8.112, 10.918], [0.994, 1.786, 4.435], [7.334, 8.654, 5.179], [3.876, 6.929, 6.308], [8.059, 8.683, 2.602], [9.82, 10.143, 5.714], [1.708, 0.591, 7.839], [6.467, 5.025, 10.045]], "Sn": [[2.972, 1.693, 0.493], [10.46, 5.999, 3.699], [0.424, 2.383, 2.427], [9.359, 0.069, 7.546], [3.151, 10.529, 6.804], [4.634, 7.153, 1.543], [2.65, 6.722, 7.918], [9.674, 9.1, 1.338], [0.004, 4.526, 10.438], [4.527, 5.383, 5.092]], "Zn": [[6.34, 3.377, 0.111], [7.615, 1.572, 3.088], [1.17, 7.236, 1.125], [8.324, 3.083, 8.105], [6.461, 7.702, 3.682]]}}, "run_times": ["melt and quench on the learned potential PET-MAD-S 1.6 (with VASP's single points, to correct its pressure), 6 runs (99 to 102 atoms): 3,700 to 5,558 s each on 16 vCPUs (AMD EPYC, Intel Xeon).", "r²SCAN+rVV10 relaxation in VASP, 6 runs (99 to 102 atoms): 1,090 to 6,045 s each on 16 vCPUs (AMD EPYC, Intel Xeon).", "r²SCAN response to a field in VASP, 4 runs (99 to 102 atoms): 1,454 to 3,269 s each on 16 vCPUs (AMD EPYC, Intel Xeon).", "r²SCAN+rVV10 force constants in VASP, 4 runs (99 to 102 atoms): 1,609 to 2,412 s each on 16 vCPUs (AMD EPYC).", "r²SCAN+rVV10 elastic constants in VASP, 6 runs (99 to 102 atoms): 2,263 to 3,449 s each on 16 vCPUs (AMD EPYC, Intel Xeon).", "HSE06 levels in VASP, 4 runs (99 to 102 atoms): 190 to 364 s each on 16 vCPUs (AMD EPYC, Intel Xeon).", "r²SCAN optical spectrum in VASP, 4 runs (99 to 102 atoms): 1,101 to 1,900 s each on 16 vCPUs (AMD EPYC)."]}